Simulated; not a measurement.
{"formula": "V3(PO4)2", "space_group": "P2_1/c", "property": "electronic permittivity and Born charges", "method": {"name": "HSE06 perturbation theory, with the ions held, on the structure from r²SCAN+U (U = 1 eV on V), in its magnetic order and averaged over that order's domains", "program": "dft", "known_error": "In our tests of HSE06 on 15 magnetic insulators, beside four in which it gave no value or didn't finish, the electronic permittivity was typically 6% from the measured one, and no crystal's mean error was much over 10%, except in two compounds of Eu, whose values were 20 and 51% too high."}, "notes": ["The indices and the reflectance, at normal incidence, hold well below the gap and above the vibrations, and the polarisability is by Clausius and Mossotti's relation. A single permittivity is a mean over directions, and the single index and the reflectance follow from the mean electronic permittivity. The principal indices are listed lowest first, and the birefringence is their spread.", "Tensors have x along a and y in the plane of a and b, and a Born tensor is that of the atom at its site's listed position, with a row for each direction of the field. An element's sites are numbered in the structure's order.", "The structure's stability wasn't tested in HSE06.", "The remaining notes are on the crystal's structure and ground state.", "In our tests on oxides, the gap in r²SCAN with a U missed measured ones by 0.5 eV on average, and was about as often too wide as too narrow.", "r²SCAN+U can choose the wrong magnetic order, or give one to a crystal that really has none."], "structure": {"cell": {"a": 5.327, "b": 8.265, "c": 9.184, "beta": 124.16}, "sites": [["V", "2a", 0, 0, 0], ["V", "4e", 0.0019, 0.1433, 0.6118], ["P", "4e", 0.348, 0.6994, 0.3092], ["O", "4e", 0.2018, 0.5831, 0.1515], ["O", "4e", 0.2069, 0.629, 0.7484], ["O", "4e", 0.2652, 0.6469, 0.4389], ["O", "4e", 0.3085, 0.2036, 0.1012]], "relaxed_in": "r²SCAN+U (U = 1 eV on V)", "starting_structure": "a calculated one from the Materials Project"}, "values": {"electronic_permittivity": 2.94, "refractive_index": 1.71, "principal_refractive_indices": [1.69, 1.725, 1.726], "birefringence": 0.036, "reflectance_below_the_gap": 0.069, "electronic_polarisability_Å3_per_formula_unit": 15.7, "electronic_permittivity_tensor": [[2.97, 0, -0.02], [0, 2.98, 0], [-0.02, 0, 2.86]], "born_charges_e": [{"site": "V1", "mean": 2.15, "tensor": [[2.0, 0.18, -0.11], [-0.06, 2.38, -0.22], [-0.15, 0.08, 2.06]]}, {"site": "V2", "mean": 2.06, "tensor": [[2.25, -0.2, -0.3], [-0.37, 2.17, -0.01], [-0.2, 0.03, 1.76]]}, {"site": "P", "mean": 3.68, "tensor": [[4.14, -0.22, 0.13], [-0.3, 3.27, 0.25], [0.18, 0.22, 3.62]]}, {"site": "O1", "mean": -1.72, "tensor": [[-1.04, -0.16, 0.07], [-0.23, -1.94, -0.57], [0, -0.6, -2.18]]}, {"site": "O2", "mean": -1.67, "tensor": [[-1.62, -0.24, 0.25], [-0.37, -1.85, -0.44], [0.13, -0.47, -1.54]]}, {"site": "O3", "mean": -1.69, "tensor": [[-2.15, -0.06, 0.58], [-0.11, -1.5, 0.3], [0.65, 0.29, -1.43]]}, {"site": "O4", "mean": -1.72, "tensor": [[-2.58, 0.01, -0.66], [0.04, -1.34, -0.08], [-0.67, -0.12, -1.25]]}]}, "ground_state": {"method": "r²SCAN+U", "program": "dft", "energy_above_hull_meV_per_atom": 81, "magnetic_order": "antiferromagnetic"}, "notes_on_the_results": {"notes": ["The remaining notes are on the crystal's structure and ground state.", "Another structure of this formula, one from the Materials Project in space group P2_1/c too but with its atoms arranged differently, lies 57 meV per atom below the crystal."]}, "run_times": {"this_property": ["HSE06 single point (52 atoms, 8 k-points, spin-polarised): 3.4 min on 16 vCPUs (Intel Xeon).", "HSE06 DFPT permittivity and Born charges with their ground state (52 atoms, 8 k-points, further k-points of its own for the field's response, spin-polarised): 25 min on 32 vCPUs (Intel Xeon).", "Together these used 14 vCPU-hours."]}}